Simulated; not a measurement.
{"material": "ZnO with Be on 8.33% of the cation sites, stress-free", "series": ["ZnO with 4 X on cation sites, in a cell of 48 formula units, stress-free: the element X changes", "ZnO with n Be on cation sites, in a cell of 48 formula units, stress-free: the number n changes"], "method": "Plane-wave PAW DFT in our DFT code, with static nuclei, in a neutral periodic cell of 48 formula units, Zn44Be4O48. Structures were searched with the learned potential PET-MAD, which also proposed the steps, and relaxed on r²SCAN+rVV10's forces at the k-point (¼, ¼, ¼). Values in r²SCAN, PBEsol and LDA are each relaxed again in that functional, on its own lattice, and HSE06's are single points on the r²SCAN+rVV10 structures. Energies, gaps and charges are taken on four k-points that include Γ, after a search for lower electronic states, which also tries spin in the main method, and in the others if the gap is narrow. A gap is between the last filled and the first empty level there, a defect's included. The smooth cutoff is centred at 570 eV, or 510 eV in HSE06. The cell's size and c/a are free, and it keeps its hexagonal shape. The cations are in one fixed quasi-random arrangement. Coordinations are Hoppe's effective ones, with their weighted bond lengths. The dopants' and vacancies' sites aren't searched again in the reversed state, so it can differ in energy. Uniform reversal is a climbing elastic band on which the columns of atoms along c are held in step. The atoms are otherwise free. A barrier is its top over the starting state. That top wasn't tested for a second unstable direction, so a lower way may lie beside it. The polarisation is half the charge that a reversal moves along c, by Berry phases. Those phases, and the images' and the reversed state's energies, are at (¼, ¼, ¼). The steepest slope is the field along c at which the band's own path would run downhill throughout. Nothing is relaxed in a field, so it only estimates the intrinsic coercive field. Real films switch by nuclei and moving walls, at lower fields. The free path holds no atoms, and its barrier depends on the cell's size. It was searched with PET-MAD, on which its way between the saddles rests. The other methods have only the saddle that is highest in the main one.", "known_errors": ["The checks against measurements give mean differences, for r²SCAN+rVV10 unless another method is named. Our marks were set beforehand. A value's is in brackets, and changes between compositions or stresses have to be within 50% of their size, with 80% going the right way.", "The polarisation, against the remanent one of AlScN, AlBN, AlYN, AlGdN, GaScN and ZnMgO films: 7% off on 15 values (mark 10%); the changes are 37% off; 6 of 6 go the right way. This met our marks.", "The steepest slope of a uniform reversal's energy against its polarisation, in stress-free cells, against alloy films' coercive fields: 4.0 times as large on 9 values (mark 50%). This missed our marks. In clamped AlScN it's 6 times. Films switch by nuclei and moving walls.", "That slope's relative changes, against those of coercive fields: the changes are 39% off; 12 of 14 go the right way. This met our marks.", "Barriers have no measured values. Other dopants weren't checked, nor the effects of vacancies.", "VASP's r²SCAN+rVV10 differs by 1% on 6 barriers (of 228 meV per formula unit on average).", "In undoped crystals, on 24 barriers (of 409 meV per formula unit on average), the differences from the RPA are 3% for r²SCAN+rVV10, 4% for r²SCAN, 8% for PBEsol, 4% for LDA and 2% for HSE06.", "The free path is searched twice, the second time harder, and the lower sound one is kept. ", "Our DFT code warns that the Berry phases' mesh is coarse, but 2×2×4 k-points changed 7 polarisations by 0.2% at most.", "Another quasi-random arrangement of the dopants changed 12 uniform barriers by 4% on average, and 19 meV per formula unit at most."], "starting_state": {"r²SCAN+rVV10": {"a_A": 3.178, "c_A": 5.122, "c_over_a": 1.612, "mean_u": 0.3796, "least_and_most_buckling_of_a_column_A": [0.58, 0.76], "volume_per_cation_site_A3": 22.4, "by_element": {"Zn": {"coordination": 4.0, "bond_A": 1.964, "bader_charge_e": 1.29}, "Be": {"coordination": 4.0, "bond_A": 1.689, "bader_charge_e": 1.76}, "O": {"coordination": 3.8, "bond_A": 1.921, "bader_charge_e": -1.33}}}, "gap_eV": {"r²SCAN+rVV10": 1.47, "HSE06": 2.81}}, "uniform_reversal": {"by the layered hexagonal structure": {"motion": "Each buckled layer flattens, and buckles the other way.", "barrier_meV_per_formula_unit": {"r²SCAN+rVV10": 139.6, "r²SCAN": 146.5, "PBEsol": 148.8, "LDA": 155.4, "HSE06": 154.3}, "polarisation_uC_per_cm2": {"r²SCAN+rVV10": 87.9, "r²SCAN": 87.4, "PBEsol": 88.1, "LDA": 90.8}, "steepest_slope_as_a_field_there_and_back_MV_per_cm": {"r²SCAN+rVV10": [21.3, 21.3], "r²SCAN": [22.2, 22.0], "PBEsol": [22.4, 22.2], "LDA": [23.6, 23.6]}, "reversed_state's_energy_meV_per_formula_unit": {"r²SCAN+rVV10": 0.0, "r²SCAN": 0.0, "PBEsol": 0.0, "LDA": 0.0}, "r²SCAN+rVV10": {"anions'_mean_travel_against_the_cations_A": 1.234, "effective_charge_of_an_anion_over_that_travel_e": -1.99, "images": {"charge_switched_uC_per_cm2": [0.0, 6.4, 14.2, 25.0, 40.4, 61.9, 87.6, 113.9, 135.6, 150.9, 161.6, 169.5, 175.8], "energy_meV_per_formula_unit": [0.0, 8.3, 30.1, 61.4, 97.3, 128.1, 139.9, 127.8, 96.8, 61.3, 30.2, 8.3, 0.0], "largest_force_left_eV_per_A": 0.04}}, "top": {"r²SCAN+rVV10": {"a_A": 3.339, "c_A": 4.515, "c_over_a": 1.352, "mean_u": 0.4997, "least_and_most_buckling_of_a_column_A": [-0.01, 0.01], "volume_per_cation_site_A3": 21.8, "by_element": {"Zn": {"coordination": 4.2, "bond_A": 2.004, "bader_charge_e": 1.31}, "Be": {"coordination": 3.0, "bond_A": 1.623, "bader_charge_e": 1.77}, "O": {"coordination": 3.6, "bond_A": 1.928, "bader_charge_e": -1.35}}}, "gap_eV": {"r²SCAN+rVV10": 1.64, "HSE06": 2.91}}}}, "lowest_free_path_found": {"search": "PET-MAD relaxed 10 paths, towards 1 reversed state. The one that was kept, by its r²SCAN+rVV10 top, began as the route by the layered hexagonal structure, taken by single columns. It has 21 high summits in PET-MAD, of which r²SCAN+rVV10 refined 1.", "barrier_meV_per_formula_unit": {"r²SCAN+rVV10": 62.6, "r²SCAN": 57.2, "PBEsol": 55.7, "LDA": 63.2, "HSE06": 50.2}, "r²SCAN+rVV10": {"barrier_eV_per_cell": 3.0, "barrier_over_the_lowest_uniform_one": 0.45, "columns_at_the_top": {"under a fifth of the way": 10, "on their way": 1, "over four fifths of the way": 13}}, "top": {"r²SCAN+rVV10": {"a_A": 3.199, "c_A": 5.168, "c_over_a": 1.616, "mean_u": 0.5181, "least_and_most_buckling_of_a_column_A": [-0.75, 0.75], "volume_per_cation_site_A3": 22.89, "by_element": {"Zn": {"coordination": 3.9, "bond_A": 1.962, "bader_charge_e": 1.29}, "Be": {"coordination": 4.0, "bond_A": 1.686, "bader_charge_e": 1.76}, "O": {"coordination": 3.7, "bond_A": 1.917, "bader_charge_e": -1.33}}}, "gap_eV": {"r²SCAN+rVV10": 1.45, "HSE06": 2.81}}}, "changes": {"from": "ZnO, stress-free", "the barrier to uniform reversal by the layered hexagonal structure, in meV per formula unit": {"r²SCAN+rVV10": 32.0, "r²SCAN": 27.7, "PBEsol": 27.1, "LDA": 31.0, "HSE06": 23.1, "methods_agree_on_the_sign": "yes"}, "the barrier on the lowest free path found, in meV per formula unit": {"r²SCAN+rVV10": -4.3, "r²SCAN": -4.7, "PBEsol": -4.1, "LDA": -4.0, "HSE06": -5.5, "methods_agree_on_the_sign": "yes"}, "the polarisation that reverses by the layered hexagonal structure, in μC/cm²": {"r²SCAN+rVV10": 2.5, "r²SCAN": 2.5, "PBEsol": 2.5, "LDA": 2.5, "methods_agree_on_the_sign": "yes"}}, "r²SCAN+rVV10_structure_at_the_top_by_the_layered_hexagonal_structure": {"cell_A": [[10.017, 0.0, 0.0], [0.0, 11.566, 0.0], [0.0, 0.0, 9.03]], "fractional_positions": {"Zn": "0.9991 0.9984 0.9702; 0.1660 0.2493 0.9683; 0.9971 0.1666 0.2244; 0.1677 0.4160 0.2200; 0.0082 0.9977 0.4695; 0.1766 0.2489 0.4703; 0.0007 0.1665 0.7155; 0.1790 0.4189 0.7162; 0.0010 0.5006 0.9690; 0.1684 0.7487 0.9710; 0.9940 0.6691 0.2245; 0.1697 0.9176 0.2205; 0.0091 0.5000 0.4702; 0.1785 0.7497 0.4681; 0.0024 0.6681 0.7161; 0.1734 0.9161 0.7186; 0.3349 0.9999 0.9697; 0.5004 0.2528 0.9754; 0.3361 0.1621 0.2209; 0.5016 0.4252 0.2213; 0.4890 0.2561 0.4673; 0.3404 0.1705 0.7197; 0.3367 0.4967 0.9734; 0.5018 0.7479 0.9651; 0.3424 0.6658 0.2198; 0.5011 0.9085 0.2199; 0.4926 0.7490 0.4742; 0.3371 0.6524 0.7181; 0.4977 0.9173 0.7203; 0.6670 0.0015 0.9706; 0.8334 0.2528 0.9691; 0.6661 0.1681 0.2247; 0.8254 0.4270 0.2247; 0.6559 0.0014 0.4702; 0.8324 0.2533 0.4711; 0.6599 0.1756 0.7162; 0.8260 0.4209 0.7149; 0.6650 0.5014 0.9690; 0.8299 0.7482 0.9675; 0.8284 0.9086 0.2256; 0.6503 0.5002 0.4723; 0.8291 0.7476 0.4739; 0.6615 0.6597 0.7169; 0.8308 0.9174 0.7156", "Be": "0.3350 0.9986 0.4699; 0.4978 0.4160 0.7225; 0.3348 0.4981 0.4624; 0.6660 0.6672 0.2244", "O": "0.9979 0.9955 0.2268; 0.1689 0.2488 0.2291; 0.0010 0.1691 0.4665; 0.1944 0.4268 0.4743; 0.0020 0.9978 0.7126; 0.1689 0.2499 0.7090; 0.9999 0.1655 0.9730; 0.1650 0.4154 0.9622; 0.0007 0.4990 0.2273; 0.1713 0.7494 0.2284; 0.0022 0.6717 0.4629; 0.1947 0.9265 0.4717; 0.0026 0.4994 0.7114; 0.1735 0.7461 0.7105; 0.0002 0.6677 0.9775; 0.1644 0.9145 0.9669; 0.3370 0.9965 0.2043; 0.4996 0.2530 0.2290; 0.3366 0.1402 0.4709; 0.4726 0.4275 0.4542; 0.3362 0.0047 0.7350; 0.4968 0.2760 0.7131; 0.3346 0.1704 0.9694; 0.5057 0.4157 0.9881; 0.3289 0.5015 0.2050; 0.5243 0.7370 0.2264; 0.3353 0.6392 0.4695; 0.4733 0.9235 0.4659; 0.3603 0.4855 0.7323; 0.4938 0.7514 0.7123; 0.3347 0.6668 0.9688; 0.5044 0.9132 0.9737; 0.6647 0.0007 0.2274; 0.8305 0.2570 0.2183; 0.6612 0.1724 0.4754; 0.8284 0.4230 0.4717; 0.6635 0.0042 0.7132; 0.8343 0.2519 0.7215; 0.6652 0.1677 0.9653; 0.8326 0.4209 0.9676; 0.6659 0.5278 0.2253; 0.8066 0.7368 0.2194; 0.6623 0.6671 0.4894; 0.8310 0.9170 0.4679; 0.6393 0.4831 0.7149; 0.8341 0.7488 0.7215; 0.6653 0.6647 0.9508; 0.8321 0.9159 0.9731"}}, "run_times": ["one route's r²SCAN+rVV10 relaxations and elastic bands in our DFT code, with starts and steps from PET-MAD (96 atoms): 564 s on 8 vCPUs (AMD EPYC).", "a search for paths with PET-MAD, and its r²SCAN+rVV10 saddles in our DFT code, 2 runs (96 atoms): 3,537 to 3,711 s each on 16 vCPUs (Intel Xeon).", "r²SCAN+rVV10 single points in our DFT code, with a search for lower electronic states and Bader charges (96 atoms): 1,262 s on 8 vCPUs (Intel Xeon).", "the phases, bands and saddle relaxed again in r²SCAN, in our DFT code, with steps from PET-MAD (96 atoms): 635 s on 8 vCPUs (Intel Xeon).", "r²SCAN single points in our DFT code, with a search for lower electronic states (96 atoms): 102 s on 8 vCPUs (AMD EPYC).", "the phases, bands and saddle relaxed again in PBEsol, in our DFT code, with steps from PET-MAD (96 atoms): 589 s on 8 vCPUs (Intel Xeon).", "PBEsol single points in our DFT code, with a search for lower electronic states (96 atoms): 358 s on 8 vCPUs (Intel Xeon).", "the phases, bands and saddle relaxed again in LDA, in our DFT code, with steps from PET-MAD (96 atoms): 409 s on 8 vCPUs (AMD EPYC).", "LDA single points in our DFT code, with a search for lower electronic states (96 atoms): 83 s on 8 vCPUs (AMD EPYC).", "HSE06 single points in our DFT code, with a search for lower electronic states (96 atoms): 37 s on one H100.", "r²SCAN+rVV10 single points in our DFT code, with a search for lower electronic states and Berry phases (96 atoms): 351 s on 8 vCPUs (AMD EPYC).", "r²SCAN single points in our DFT code, with a search for lower electronic states and Berry phases (96 atoms): 193 s on 8 vCPUs (AMD EPYC).", "PBEsol single points in our DFT code, with a search for lower electronic states and Berry phases (96 atoms): 152 s on 8 vCPUs (Intel Xeon).", "LDA single points in our DFT code, with a search for lower electronic states and Berry phases (96 atoms): 178 s on 8 vCPUs (AMD EPYC)."]}